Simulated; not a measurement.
{"formula": "Mn2NiPtSb2", "space_group": "R3m", "property": "magnetic moments under pressure", "method": {"name": "r²SCAN, from cells of slightly less and more volume with the shape and atoms relaxed, at 0 K", "program": "dft", "known_error": "In our tests of r²SCAN on three strongly magnetic metals, the net moment's fall with pressure was within 12% of the measured one in two of them, but three times too small in YFe₂, and in 29 crystals whose d ln m/d ln V was 1 or more, another meta-GGA found no magnetic order in half, and typically differed by a factor of two in the rest."}, "notes": ["r²SCAN can give V, Cr or Mn moments that are too large, or that the real metal lacks, and may then make it far too soft. In one test, on ten metals in which a third or more of the atoms were of those elements and had at least 1 μB, three bulk moduli were 24 to 43% below the measured ones, and the rest within 18%.", "The values leave out spin–orbit coupling.", "The remaining notes are on the crystal's structure and ground state.", "r²SCAN can give a metal moments that are too large, or that the real one lacks, and can choose the wrong order.", "r²SCAN's large moments on Mn made several metals' volumes over 5% too large in our tests."], "values": {"log_moment_slope_with_log_volume": 0.3, "hydrostatic_bulk_modulus_GPa": 113}, "structure": {"cell": {"a": 4.27, "c": 21.103}, "sites": [["Mn", "3a", 0, 0, 0], ["Mn", "3a", 0, 0, 0.4919], ["Ni", "3a", 0, 0, 0.1198], ["Pt", "3a", 0, 0, 0.6207], ["Sb", "3a", 0, 0, 0.2395], ["Sb", "3a", 0, 0, 0.7492]], "relaxed_in": "r²SCAN", "starting_structure": "a calculated one from the Materials Project"}, "ground_state": {"method": "r²SCAN", "program": "dft", "energy_above_hull_meV_per_atom": 11, "magnetic_order": "ferromagnetic"}, "notes_on_the_results": {"notes": ["With 2% less and more volume (steps of 0.02 in ln V), and the shape and atoms relaxed, in the same magnetic order, the pressure changes by +2.38 and −2.15 GPa, which is a bulk modulus of 113 GPa. Each 1% of volume changes a by 0.35% and c by 0.31%.", "The integral of the spin density's size, which is 1.57 μB per atom, changes by −0.62% when squeezed and by +0.60% when stretched, so d ln m/d ln V is 0.30. The net moment changes by −0.048 and +0.051 μB per formula unit."]}, "run_times": {"this_property": ["r²SCAN relaxation in a fixed cell, 5 runs (6 atoms, 864 k-points, spin-polarised): from 19 s (2 steps) to 26 s (4 steps) on 16 vCPUs (AMD EPYC), summing to 1.9 min."]}}